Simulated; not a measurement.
{"formula": "In", "space_group": "P4_132", "property": "plasma frequency and Fermi velocity", "method": {"name": "r²SCAN", "program": "The DFT code and BoltzTraP2 26.3.1", "known_error": "In our tests on 28 metals, its plasma frequencies missed the measured ones by 13% in the median and were mostly too high, most of all in the magnets Fe and FeSn, at 1.7 and 2.6 times the measured."}, "notes": ["BoltzTraP2 interpolated the bands from 5200 irreducible k-points. The sums over the Fermi surface are at 300 K, without spin–orbit coupling. The plasma frequency is Drude's, unscreened. All electrons are taken to have one mean free path λ, which isn't calculated. Correlations that make electrons heavier are left out."], "caution": "The crystal's structure or ground state is in some doubt; see the notes after the results.", "values": {"plasma_frequency_eV": 5.58, "rms_fermi_velocity_1e5_m_per_s": 8.4, "resistivity_times_mean_free_path_1e-16_ohm_m2": 14.3}, "measured": ["Measured on In (I4/mmm): plasma energy 10.9 eV (unrestricted Drude plus two-Lorentz fit)."], "structure": {"cell": {"a": 8.15}, "sites": [["In", "8c", 0.0378, 0.0378, 0.0378], ["In", "12d", 0.125, 0.1811, 0.4311]], "relaxed_in": "r²SCAN", "starting_structure": "a calculated one from the Open Quantum Materials Database"}, "ground_state": {"method": "r²SCAN", "program": "dft", "energy_above_hull_meV_per_atom": 23, "magnetic_order": "none"}, "notes_on_the_results": {"notes": ["On their own k-mesh, these sums have 0.46 states per eV and atom at the Fermi level.", "The remaining notes are on the crystal's structure and ground state.", "Another structure of this formula, a measured one (COD 2100456) in space group I4/mmm, lies 23 meV per atom below the crystal."]}, "run_times": {"this_property": ["r²SCAN single point with band energies, 19 runs (20 atoms, 5×5×5 k-mesh): from 13 s (bands at 14 k-points) to 8.5 min (bands at 1,300 k-points) on 16 vCPUs, summing to 63 min.", "BoltzTraP2, band interpolation and Boltzmann transport, 7 runs (20 atoms): from 3 s (10 bands, 14 irreducible k-points) to 59 s (12 bands, 1,938 irreducible k-points) on 4 vCPUs (Intel Xeon), summing to 1.8 min.", "BoltzTraP2, band interpolation and Boltzmann transport (20 atoms, 12 bands, 5,200 irreducible k-points): 5.1 min on 32 vCPUs (AMD EPYC).", "Together these used 20 vCPU-hours."]}}